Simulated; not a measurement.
{"formula": "BaAgScS3", "space_group": "P2_1/m", "property": "orbital make-up of the electronic states", "method": {"name": "r²SCAN, with Löwdin's projections of the states", "program": "our DFT code", "known_error": "In our tests on 61 crystals, our DFT code and VASP agreed within 0.05 eV on a centre and 1 point on a share nine times in ten, but another choice of orbitals often changes a share by 10 to 60% of itself, and typically moves a centre by 0.1 eV, or by 0.3 for an early metal's d and 0.7 for a metal's p."}, "notes": ["Our DFT code projects the states on free atoms' orbitals, made orthogonal by Löwdin's method, and our own script averages over energy, so counts and shares are approximate.", "A shell's centre is the mean energy of the middle 80% of its filled states, over all its element's atoms, and its marks are the means around their 10% and 90% points. Its count includes its share of the bonds, so a formally empty shell has one too.", "Energies are from the valence-band top, and states are counted down to −12 eV, or −17 for Ba 5p, Sc 3d and S 3p. A shell may have gaps between its marks, so its centre is a mean and needn't be a level. Weight in a distant band can pull a mark far out, and the centre too.", "The shares of the highest filled and the lowest empty state are means over any states that are degenerate with them. Those within 0.3 eV can differ, since a flatter band nearby can outweigh that state.", "The rest of the states lies in shells that aren't named, such as most elements' outer s, or in no orbital, as between the atoms. Most metals' empty p shells aren't projected on, so their neighbours' counts and shares take in part of that weight.", "The empty d shell of Ba is projected on for the shares, and not for the counts.", "The d shells of Ba and Sc are wide enough to take in part of the neighbours' states, so their weight in the filled states can be too high.", "These states are calculated without spin–orbit coupling, which would split Ba 5p.", "The remaining notes are on the crystal's structure and ground state.", "r²SCAN puts Cu's and Ag's filled d levels too high, so such a compound's gap is typically 0.6 to 1.1 eV too narrow, and can close."], "values": {"filled_shells": {"Ag 4d": {"electrons_per_atom": 9.8, "centre_eV": -4.03, "lower_mark_eV": -5.1, "upper_mark_eV": -1.7}, "Ba 5p": {"electrons_per_atom": 6.0, "centre_eV": -12.87, "lower_mark_eV": -13.6, "upper_mark_eV": -11.9}, "Sc 3d": {"electrons_per_atom": 1.6, "centre_eV": null, "lower_mark_eV": null, "upper_mark_eV": -1.4}, "S 3p": {"electrons_per_atom": 5.0, "centre_eV": -2.58, "lower_mark_eV": -4.5, "upper_mark_eV": -1.0}}, "shares_within_0.3_eV_of_the_valence_band_top_percent": {"S 3p": 70, "Ag 4d": 23, "Sc 3d": 3, "Ba 5d": 3, "the rest": 2}, "shares_within_0.3_eV_of_the_conduction_band_bottom_percent": {"Sc 3d": 57, "Ba 5d": 28, "S 3p": 6, "Ag 4d": 1, "the rest": 8}, "shares_of_the_highest_filled_state_percent": {"S 3p": 75, "Ag 4d": 21, "Ba 5d": 2, "Sc 3d": 1, "the rest": 1}, "shares_of_the_lowest_empty_state_percent": {"Sc 3d": 55, "Ba 5d": 33, "S 3p": 4, "the rest": 8}}, "structure": {"cell": {"a": 8.046, "b": 4.003, "c": 9.129, "beta": 107.89}, "sites": [["Ag", "2e", 0.0951, 0.25, 0.0954], ["Ba", "2e", 0.2246, 0.25, 0.756], ["Sc", "2e", 0.6778, 0.25, 0.6514], ["S", "2e", 0.111, 0.25, 0.3723], ["S", "2e", 0.542, 0.25, 0.3586], ["S", "2e", 0.731, 0.25, 0.9525]], "relaxed_in": "r²SCAN", "starting_structure": "a calculated one from the Open Quantum Materials Database"}, "ground_state": {"method": "r²SCAN", "program": "our DFT code", "energy_above_hull_meV_per_atom": 25, "magnetic_order": "none"}, "notes_on_the_results": {"notes": ["Part of Sc 3d lies far down, among the s bands, which pull its lower mark down to −9.3 eV, and can pull its centre too, which comes out at −3.03 eV, so neither is given as a value.", "The highest energy at which Ba 5p holds most of the states is −12.50 eV, with no empty range between that and the next filled states."]}, "run_times": {"this_property": ["Our DFT code, r²SCAN single point with density of states, 2 runs (12 atoms, 72 k-points, 784-point k-mesh for the density of states): 28 to 33 s each on 16 vCPUs (AMD EPYC).", "Of these, the runs added for the analysis of the shells (methods run: r²SCAN) used 7.5 vCPU-minutes.", "Of these, the runs added for the analysis of the band edges (methods run: r²SCAN) used 8.8 vCPU-minutes.", "A calculation may also rest on runs that weren't added for it."]}}